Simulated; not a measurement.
{"formula": "Sr2MnGaO5", "space_group": "Ima2", "property": "phonon spectrum", "method": {"name": "harmonic phonons by finite displacements in r²SCAN+U", "program": "The DFT code for the forces and phonopy 4.13 for the interpolation, with our own scripts for the force constants and sums", "known_error": "In our tests of r²SCAN on magnetic insulators, mostly with a U, the highest optical frequency at Γ, without any longitudinal shift, was typically 1% from the measured one and at worst 35% (17 crystals), and the entropy, which lacks the spins' part, up to 22% too low (4)."}, "notes": ["The force constants are from frozen waves at 5 distinct wavevectors, on a superlattice that is at least 10 Å across.", "The LO–TO splitting is from Born charges and ε∞ found by perturbation theory with PBEsol+U, on the crystal as relaxed in PBEsol+U, with a U of 3.9 eV on Mn, so the longitudinal modes and the highest frequency are less sure than the rest.", "The sums over the modes are given whether or not the crystal survives to each temperature, and leave out anharmonicity, thermal expansion and the spins' part.", "An instability between the calculated wavevectors could be missed, as could a weak one to a uniform strain.", "The Debye temperature is that of a Debye spectrum with the same mean frequency, and can lie far from the usual one, which rests on the sound waves.", "The dispersion's lines are in the reciprocal axes of the conventional cell, and run from Γ up to the wave that doubles the primitive cell. A point with * is interpolated, which is least sure for the lowest branches, and can make a real mode imaginary. At ζ = 0 the longitudinal modes have their shift for that direction.", "Wavevectors q are in the reciprocal axes of the conventional cell. After ≡ comes the shortest equivalent one.", "The remaining notes are on the crystal's structure and ground state.", "In our tests on oxides, the gap in r²SCAN with a U missed measured ones by 0.5 eV on average, and was about as often too wide as too narrow.", "r²SCAN+U can choose the wrong magnetic order, or give one to a crystal that really has none."], "caution": "The crystal's structure or ground state is in some doubt; see the notes after the results.", "structure": {"cell": {"a": 16.33, "b": 5.498, "c": 5.355}, "sites": [["Sr", "8c", 0.1122, 0.0134, 0], ["Mn", "4a", 0, 0, 0.5027], ["Ga", "4b", 0.25, 0.5695, 0.9601], ["O", "4b", 0.25, 0.6222, 0.6119], ["O", "8c", 0.0049, 0.7484, 0.7517], ["O", "8c", 0.1457, 0.0423, 0.5196]], "relaxed_in": "r²SCAN+U (U = 1.7 eV on Mn)", "starting_structure": "a measured one from the Crystallography Open Database"}, "values": {"has_imaginary_modes": false, "highest_frequency_cm-1": 752, "optical_frequencies_at_gamma_cm-1": [113, 116, 117, 126, 127, 141, 143, 145, 148, 154, 159, 160, 173, 174, 177, 189, 193, 200, 200, 220, 229, 254, 258, 270, 270, 274, 276, 278, 284, 325, 337, 345, 354, 356, 392, 392, 395, 414, 450, 468, 475, 475, 547, 554, 569, 604, 609, 635, 644, 690, 750], "frequencies_at_zone_boundary_cm-1": {"q = (1/2, 1/2, 0)": [58, 68, 90, 92, 105, 112, 114, 122, 126, 132, 134, 137, 159, 162, 172, 173, 185, 189, 194, 202, 224, 227, 234, 252, 263, 267, 278, 282, 284, 293, 298, 299, 303, 328, 344, 344, 347, 374, 396, 420, 424, 456, 470, 485, 516, 516, 562, 608, 613, 621, 637, 698, 743, 744], "q = (0, 0, 1) ≡ (1, 0, 0)": [60, 60, 82, 83, 109, 110, 123, 126, 127, 139, 141, 145, 150, 160, 168, 177, 177, 185, 186, 200, 204, 208, 224, 230, 241, 252, 253, 266, 278, 283, 305, 312, 313, 325, 354, 356, 389, 393, 394, 419, 443, 457, 468, 477, 485, 543, 554, 567, 609, 613, 643, 690, 702, 748], "q = (0, 1/2, 1/2)": [62, 81, 98, 99, 101, 106, 121, 123, 125, 131, 133, 137, 147, 158, 174, 182, 186, 195, 204, 215, 226, 232, 237, 255, 268, 270, 275, 276, 286, 307, 312, 317, 330, 333, 346, 351, 352, 365, 411, 430, 441, 458, 468, 471, 543, 544, 557, 566, 603, 622, 682, 685, 695, 702], "q = (1/2, 0, 1/2)": [72, 72, 102, 102, 109, 109, 126, 126, 133, 133, 142, 142, 158, 158, 170, 170, 188, 188, 197, 197, 233, 233, 241, 241, 264, 264, 282, 282, 296, 296, 302, 302, 317, 317, 345, 345, 359, 359, 418, 418, 449, 449, 464, 464, 520, 520, 558, 558, 615, 615, 686, 686, 740, 740]}, "dispersion_cm-1": {"(ζ, 0, 0)": {"ζ = 0": [0, 0, 0, 113, 117, 117, 127, 141, 143, 143, 145, 148, 155, 159, 160, 173, 174, 177, 189, 193, 199, 219, 220, 234, 254, 258, 270, 270, 274, 276, 278, 284, 325, 337, 354, 356, 392, 392, 392, 414, 450, 452, 468, 475, 482, 547, 554, 569, 604, 609, 644, 690, 695, 750], "ζ = 1/2*": [36, 37, 59, 99, 101, 122, 130, 136, 140, 140, 142, 143, 150, 157, 170, 172, 177, 183, 188, 196, 202, 210, 222, 240, 242, 253, 258, 267, 275, 282, 292, 296, 322, 332, 354, 356, 390, 393, 394, 416, 446, 455, 468, 476, 483, 545, 554, 568, 609, 609, 643, 690, 698, 749], "ζ = 1": [60, 60, 82, 83, 109, 110, 123, 126, 127, 139, 141, 145, 150, 160, 168, 177, 177, 185, 186, 200, 204, 208, 224, 230, 241, 252, 253, 266, 278, 283, 305, 312, 313, 325, 354, 356, 389, 393, 394, 419, 443, 457, 468, 477, 485, 543, 554, 567, 609, 613, 643, 690, 702, 748]}, "(0, ζ, 0)": {"ζ = 0": [0, 0, 0, 113, 116, 117, 126, 129, 141, 143, 146, 148, 154, 159, 161, 174, 174, 177, 189, 199, 200, 201, 220, 229, 254, 258, 270, 273, 274, 278, 284, 291, 325, 337, 345, 356, 392, 392, 395, 410, 414, 463, 468, 475, 475, 554, 556, 604, 609, 635, 644, 681, 709, 750], "ζ = 1/2*": [59, 67, 91, 97, 103, 109, 111, 117, 130, 132, 136, 142, 159, 160, 166, 181, 185, 187, 194, 202, 224, 228, 231, 256, 261, 270, 271, 283, 287, 296, 296, 298, 303, 329, 344, 344, 346, 375, 396, 413, 438, 445, 476, 482, 516, 516, 562, 608, 609, 625, 637, 699, 742, 745], "ζ = 1": [60, 60, 82, 83, 109, 110, 123, 126, 127, 139, 141, 145, 150, 160, 168, 177, 177, 185, 186, 200, 204, 208, 224, 230, 241, 252, 253, 266, 278, 283, 305, 312, 313, 325, 354, 356, 389, 393, 394, 419, 443, 457, 468, 477, 485, 543, 554, 567, 609, 613, 643, 690, 702, 748]}, "(0, 0, ζ)": {"ζ = 0": [0, 0, 0, 116, 117, 119, 126, 127, 141, 145, 146, 148, 154, 159, 160, 173, 174, 177, 193, 199, 200, 200, 220, 229, 258, 270, 270, 273, 276, 278, 280, 284, 326, 337, 345, 354, 377, 392, 395, 414, 422, 450, 468, 475, 475, 547, 569, 598, 604, 635, 643, 690, 701, 750], "ζ = 1/2*": [68, 74, 99, 103, 114, 116, 120, 122, 129, 133, 145, 149, 154, 156, 165, 181, 182, 189, 198, 199, 232, 235, 241, 242, 263, 267, 268, 292, 293, 298, 303, 304, 313, 328, 333, 347, 352, 370, 411, 423, 445, 452, 464, 464, 520, 520, 555, 562, 607, 622, 685, 687, 738, 742], "ζ = 1": [60, 60, 82, 83, 109, 110, 123, 126, 127, 139, 141, 145, 150, 160, 168, 177, 177, 185, 186, 200, 204, 208, 224, 230, 241, 252, 253, 266, 278, 283, 305, 312, 313, 325, 354, 356, 389, 393, 394, 419, 443, 457, 468, 477, 485, 543, 554, 567, 609, 613, 643, 690, 702, 748]}}, "density_of_states": {"bin_width_cm-1": 40, "percent_of_modes": [0, 3, 10, 12, 9, 8, 10, 8, 7, 4, 4, 6, 2, 4, 2, 4, 1, 4, 2]}, "mean_frequency_cm-1": 313, "mean_frequency_by_element_cm-1": {"Sr": 149, "Mn": 270, "Ga": 248, "O": 400}, "debye_temperature_of_the_mean_frequency_K": 600, "widest_gap_cm-1": 0, "zero_point_energy_meV_per_atom": 58.2, "vibrational_free_energy_meV_per_atom": {"50 K": 58, "100 K": 56, "200 K": 46, "298 K": 27, "600 K": -69, "1000 K": -252}, "vibrational_entropy_J_per_K_mol_atoms": {"50 K": 1.4, "100 K": 5.7, "200 K": 14.7, "298 K": 22.1, "600 K": 37.5, "1000 K": 49.8}, "isochoric_heat_capacity_J_per_K_mol_atoms": {"50 K": 3.4, "100 K": 9.3, "200 K": 16.7, "298 K": 20.1, "600 K": 23.5, "1000 K": 24.4}, "isochoric_specific_heat_at_298_K_J_per_g_K": 0.477, "mean_on_site_force_constant_N_per_m": {"Sr": 135, "Mn": 294, "Ga": 357, "O": 180}, "rms_displacement_along_one_axis_at_298_K_Å": {"Sr": 0.079, "Mn": 0.077, "Ga": 0.071, "O": 0.088}, "rms_displacement_along_one_axis_at_0_K_Å": {"Sr": 0.039, "Mn": 0.04, "Ga": 0.038, "O": 0.058}, "rms_displacement_by_axis_at_298_K_Å": {"Sr": {"a": 0.073, "b": 0.083, "c": 0.082}, "Mn": {"a": 0.108, "b": 0.055, "c": 0.054}, "Ga": {"a": 0.065, "b": 0.075, "c": 0.074}, "O": {"a": 0.089, "b": 0.088, "c": 0.086}}}, "ground_state": {"method": "r²SCAN+U", "program": "dft", "energy_above_hull_meV_per_atom": 0, "magnetic_order": "antiferromagnetic"}, "notes_on_the_results": {"notes": ["The optical frequencies at Γ are without the shift of the longitudinal modes, which takes none above the highest.", "The zone's boundary is listed only where a wave doubles the cell. The softest mode there has 60% of its kinetic energy on Sr, 18% on Mn and 16% on O. Mn moves furthest.", "The spectrum has no gap wider than 6 cm⁻¹.", "The forces are those of its calculated antiferromagnetic order at 0 K.", "The remaining notes are on the crystal's structure and ground state.", "Against the structure on which the magnetic orders were first compared, the lowest one's relaxation strains the crystal by up to 2.2% and shifts atoms by up to 0.06 Å."]}, "run_times": {"this_property": ["r²SCAN+U single point, 130 runs (spin-polarised): from 27 s (18 atoms, 120 k-points) to 2.6 min (36 atoms, 60 k-points) on 16 vCPUs, summing to 2.3 h.", "PBEsol+U single point, 4 runs (18 atoms, spin-polarised): from 11 s (24 k-points, light settings) to 20 s (36 k-points) on 4 vCPUs (AMD EPYC), summing to 60 s.", "PBEsol+U single point (18 atoms, 147 k-points, spin-polarised): 14 s on 16 vCPUs (AMD EPYC).", "PBEsol+U search for the lowest filling of the orbitals, 2 runs (18 atoms, 9 k-points, spin-polarised, light settings): 7 s each on 4 vCPUs (AMD EPYC).", "PBEsol+U relaxation (18 atoms, 36 k-points, spin-polarised, 6 steps): 11 s on 16 vCPUs (AMD EPYC).", "PBEsol+U single point with band energies, 2 runs (18 atoms, 147 k-points, spin-polarised): 19 s (bands at 6 k-points) and 31 s (bands at 88 k-points) on 16 vCPUs (AMD EPYC).", "PBEsol+U DFPT permittivity and Born charges with their ground state (18 atoms, 120 k-points, 480-point k-mesh for the field's response in a reduced basis, spin-polarised): 10 min on 16 vCPUs (AMD EPYC).", "phonopy, phonon spectrum and thermal properties from given force constants (18 atoms): 7 s on 4 vCPUs (AMD EPYC).", "phonopy, phonon density of states from given force constants (18 atoms): 5 s on 4 vCPUs (AMD EPYC).", "phonopy, phonon dispersion from given force constants (18 atoms): 1 s on 4 vCPUs (AMD EPYC).", "Together these used 40 vCPU-hours."]}}